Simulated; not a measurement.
{"formula": "Na4Pd3RhO8", "space_group": "C2/m", "property": "electric field gradients and quadrupole couplings", "method": {"name": "r²SCAN", "program": "dft", "known_error": "In our tests on 74 crystals, none a known magnet or with a U, 83 quadrupole couplings lay typically 10% from the measured ones, but small ones can be far off, and in four salts with nearly degenerate d orbitals Fe's Mössbauer splittings were mostly 1.6 to 3 times too large."}, "notes": ["The gradients are for atoms at rest. Vzz is the tensor's principal value of largest size. A coupling is the size of eQVzz/h, for the isotope's tabulated quadrupole moment Q (Stone, IAEA, INDC(NDS)-0833, 2021). A site's number counts its element's sites in the structure's order.", "The gradients are those of the magnetic state, whose order, uneven filling of the orbitals or slight distortion can give a site a gradient or an asymmetry that the structure's symmetry forbids. Where it makes a site's atoms differ, the largest is given. An NQR line leaves out the hyperfine field of that order, which would split it.", "The remaining notes are on the crystal's structure and ground state.", "Without a U, r²SCAN can turn an insulating oxide or halide with moments into a metal.", "r²SCAN can give a metal moments that are too large, or that the real one lacks, and can choose the wrong order."], "caution": "Some of these results are doubtful; see the notes after them.", "structure": {"cell": {"a": 11.671, "b": 6.009, "c": 5.988, "beta": 115.79}, "sites": [["Na", "2a", 0, 0, 0], ["Na", "2b", 0, 0.5, 0], ["Na", "4f", 0.25, 0.25, 0.5], ["Pd", "2c", 0, 0, 0.5], ["Pd", "4e", 0.25, 0.25, 0], ["Rh", "2d", 0, 0.5, 0.5], ["O", "4i", 0.1899, 0, 0.7473], ["O", "4i", 0.3163, 0, 0.2524], ["O", "8j", 0.0351, 0.2504, 0.315]], "relaxed_in": "r²SCAN", "starting_structure": "a calculated one from the Alexandria database"}, "values": {"sites": {"Na1": {"Vzz_1e21_V_per_m2": 2.32, "asymmetry": 0.16, "Vzz_axis": "at 87° to its shortest bond (to O)", "isotope": "23Na", "quadrupole_coupling_size_MHz": 5.84, "highest_NQR_line_MHz": 2.93}, "Na2": {"Vzz_1e21_V_per_m2": 2.21, "asymmetry": 0.12, "Vzz_axis": "at 86° to its shortest bond (to O)", "isotope": "23Na", "quadrupole_coupling_size_MHz": 5.57, "highest_NQR_line_MHz": 2.79}, "Na3": {"Vzz_1e21_V_per_m2": -2.23, "asymmetry": 0.45, "Vzz_axis": "towards a neighbouring O", "isotope": "23Na", "quadrupole_coupling_size_MHz": 5.62, "highest_NQR_line_MHz": 2.9}, "Pd1": {"Vzz_1e21_V_per_m2": null}, "Pd2": {"Vzz_1e21_V_per_m2": null}, "Rh": {"Vzz_1e21_V_per_m2": -17.3, "asymmetry": 0.23}, "O1": {"Vzz_1e21_V_per_m2": -7.57, "asymmetry": 0.92, "isotope": "17O", "quadrupole_coupling_size_MHz": 4.69, "highest_NQR_line_MHz": 1.26}, "O2": {"Vzz_1e21_V_per_m2": -6.84, "asymmetry": 0.69, "isotope": "17O", "quadrupole_coupling_size_MHz": 4.24, "highest_NQR_line_MHz": 1.18}, "O3": {"Vzz_1e21_V_per_m2": -10.9, "asymmetry": 0.5, "isotope": "17O", "quadrupole_coupling_size_MHz": 6.76, "highest_NQR_line_MHz": 1.94}}}, "ground_state": {"method": "r²SCAN", "program": "dft", "energy_above_hull_meV_per_atom": 42, "magnetic_order": "ferromagnetic", "kind_of_order_is_decided_in_this_method": false}, "notes_on_the_results": {"notes": ["In 10²¹ V/m², Vzz comes out as −3.24 (asymmetry 0.62) at Pd1 and −11.1 (asymmetry 0.35) at Pd2. That isn't given as a value, since it's what is left of large parts that cancel, on which our codes have disagreed.", "At Rh, O1, O2 and O3, a coarser mesh of k-points may change the gradient by up to a quarter, or by 0.04 × 10²¹ V/m² where it is small.", "Where the asymmetry is near 1, Vzz's sign and axis say little.", "The remaining notes are on the crystal's structure and ground state.", "The magnetic order is undecided, since the lowest states are too close to rank with confidence.", "The ground state's Fermi level lies about 0.3 eV below a gap of about 0.7 eV, with 1 hole between them for every 16 atoms.", "The ground state leaves out spin–orbit coupling, which is strong on Rh, and can change or remove the moments, and with them the order and any gap."]}, "run_times": {"this_property": ["r²SCAN single point with electric field gradients, 2 runs (16 atoms, spin-polarised): 34 s (448 k-points) and 2.3 min (1,080 k-points) on 16 vCPUs."]}}